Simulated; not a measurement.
{"formula": "LaBi2Sb2", "space_group": "Cmcm", "property": "Mössbauer parameters", "of": {"nucleus": "121Sb"}, "method": {"name": "r²SCAN+rVV10", "program": "dft", "known_error": "In our tests its isomer shifts missed 16 measured ones by 0.5 mm/s on average, and its quadrupole couplings missed 83 measured ones of various elements, three of them Sb's, by 10% in the median."}, "notes": ["The parameters are for atoms at rest. Velocities are for the γ ray of 37.13 keV. The coupling is eQVzz, for the ground level's tabulated quadrupole moment Q of −543 mb (Stone, IAEA, INDC(NDS)-0833, 2021). A site's number counts its element's sites in the structure's order.", "The isomer shift is against InSb, from the density at the nucleus by a straight line that is fitted to the measured shifts of 16 sites. In our tests that line put InSb itself at +0.47 mm/s, and not at zero. How well it ranks similar crystals hasn't been tested.", "Spin–orbit coupling is left out, which can move the gradients at and beside Bi and Sb. In our tests it moved some heavy elements' by next to nothing, and Bi's in Bi₂Se₃ by over half."], "structure": {"cell": {"a": 4.395, "b": 31.569, "c": 4.542}, "sites": [["La", "4c", 0, 0.1698, 0.25], ["Bi", "4c", 0, 0.5353, 0.25], ["Bi", "4c", 0, 0.9296, 0.25], ["Sb", "4c", 0, 0.359, 0.25], ["Sb", "4c", 0, 0.7504, 0.25]], "relaxed_in": "r²SCAN+rVV10", "starting_structure": "a calculated one from the Alexandria database"}, "values": {"sites": {"Sb1": {"isomer_shift_mm_per_s": -0.31, "quadrupole_coupling_mm_per_s": 12.27, "Vzz_1e21_V_per_m2": -28.0, "asymmetry": 0.79, "Vzz_axis": "along c"}, "Sb2": {"isomer_shift_mm_per_s": -1.12, "quadrupole_coupling_mm_per_s": 16.16, "Vzz_1e21_V_per_m2": -36.9, "asymmetry": 0.1, "Vzz_axis": "along b"}}, "mean_isomer_shift_mm_per_s": -0.72}, "ground_state": {"method": "r²SCAN+rVV10", "program": "dft", "energy_above_hull_meV_per_atom": 100, "magnetic_order": "none"}, "notes_on_the_results": {"notes": ["By Löwdin's projections, Sb1's valence shell holds 1.63 s and 3.56 p electrons, of which the p orbital along the axis of Vzz holds 1.37 electrons, and the two across it 1.10 each on average; Sb2's valence shell holds 1.67 s and 3.36 p electrons, of which the p orbital along the axis of Vzz holds 1.35 electrons, and the two across it 1.00 each on average. These counts move charge from anions to cations, so they compare only between sites with like neighbours, and to about 0.03 electron. In our tests such counts followed large changes of a gradient, but not always those of about 10%. In a few test crystals an s electron was worth about −19 mm/s of shift, and a p electron +1."]}, "run_times": {"this_property": ["r²SCAN+rVV10 single point with electric field gradients, 2 runs (10 atoms): 16 s (630 k-points) and 56 s (1,440 k-points) on 16 vCPUs.", "r²SCAN+rVV10 single point (10 atoms, 432 k-points): 26 s on 16 vCPUs (Intel Xeon).", "Together these used 26 vCPU-minutes."]}}